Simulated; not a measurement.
{"formula": "LaOF", "space_group": "R-3m", "property": "point defect", "of": {"defect": "Cl on O's site"}, "method": {"name": "r²SCAN supercell at one k-point, searched from several starting structures in PBEsol, relaxed in VASP, given its energies by single points in our DFT code, corrected for its size, and set against HSE06's band edges", "program": "VASP 6.6.1 for the supercells' structures, with our DFT code for their energies, our DFT code for the band edges and the permittivity, and pydefect 0.10.1 for the correction", "known_error": "Twenty donors' levels were 0.15 eV from measured ones on average, but the seven deeper than 0.1 eV were 0.4 off and the worst 1.4; formation energies were 0.5 eV off for Schottky and Frenkel pairs, nearly all in halides, and a like calculation of neutral oxygen vacancies was 0.8 eV off. All those tests but the oxygen vacancies' had VASP's energies for the supercells, and not our DFT code's. The cells weren't relaxed again in our DFT code, which would usually change the energies only slightly."}, "notes": ["Charges from +1 to −1 were calculated, in a supercell of 66 atoms whose images lie 10.7 Å apart. There, at one mean-value k-point, away from Γ, VASP relaxed ten defect structures with PBEsol, and then, with r²SCAN, the best at each charge that the defect held. A relaxation stops, often at its first step in the second functional, once it is predicted to gain under 4 meV more in the first or 8 meV in the second, and that gain is counted. One that runs out of steps may have up to 50 meV left. The size correction (after Kumagai and Oba) uses a static permittivity of 12.7 to 14.7 by axis.", "The remaining notes are on the crystal's structure and ground state.", "The gap in r²SCAN is typically 20 to 30% too narrow, by our tests."], "caution": "Some of these results are doubtful; see the notes after them.", "structure": {"cell": {"a": 4.049, "c": 20.224}, "sites": [["La", "6c", 0, 0, 0.2419], ["O", "6c", 0, 0, 0.1228], ["F", "6c", 0, 0, 0.3706]], "relaxed_in": "r²SCAN", "starting_structure": "a calculated one from the Materials Project"}, "values": {"host_band_gap_eV": 5.85, "stable_charges": null, "transition_levels": [{"charges": "+1/0", "above_valence_band_eV": null, "below_conduction_band_eV": null}], "formation_energy_with_fermi_level_at_valence_band_top_eV": {"+1": -2.65, "0": null}, "formation_energy_with_fermi_level_in_mid_gap_eV": 0.28, "growth_for_these_energies": {"favours_the_defect": "most", "chemical_potentials_from_elements_at_0_K_eV": {"Cl": -4.07, "O": -6.46}, "in_equilibrium_with": ["elemental La", "solid LaF₃ from the Materials Project", "solid LaOCl from the Materials Project"]}}, "ground_state": {"method": "r²SCAN", "program": "our DFT code", "energy_above_hull_meV_per_atom": 0, "magnetic_order": "none"}, "notes_on_the_results": {"notes": ["Aligned by the mean electrostatic potential, HSE06's valence-band top lies 0.66 eV below r²SCAN's, and its conduction-band bottom 0.50 eV above r²SCAN's, whose gap is 4.69 eV with the supercell's settings. Unless it is said below, a deep level stays put while those edges move, so its depth changes by that edge's shift.", "The formation energies and levels are from single points in our DFT code with r²SCAN, at the same k-point, on the structures that VASP relaxed: the perfect cell's and the defect's at charges of +1, 0 and −1. The elements' energies are our DFT code's too, as the chemical potentials are. The structures, the spins, the orbitals that decide which states count and the trapped electron's binding are VASP's. So are r²SCAN's own gap and band edges above.", "The level (+1/0) isn't settled: at a charge of 0, not every starting structure settled in the search for a distortion that traps its electron. Whatever that state's energy, the charges +1 and −1 cross 5.15 eV above the valence-band top and 0.70 eV below the conduction-band bottom, so the donor level is at least that deep.", "At a charge of +1, it has 4 La at 2.70 to 2.79 Å, 3 F at 2.85 Å and 3 O at 3.03 Å, where O had 4 La at 2.42 Å, 3 F at 2.91 Å and 3 O at 2.93 Å. At a charge of −1, it has 4 La at 2.64 to 2.80 Å, 3 F at 2.78 to 2.92 Å and 1 O at 3.02 Å, where O had 4 La at 2.42 Å, 3 F at 2.91 Å and 3 O at 2.93 Å (of which 2 O are now 3.25 Å away), and lies 0.3 Å off the site.", "Much of the conduction-band bottom lies on La, whose 4f levels r²SCAN misplaces, so the defect's levels are less sure than usual. Not every starting structure settled in the search for a distortion that traps an electron at a charge of +1, so a lower state at a charge of 0 may have been missed. At a charge of −1 the extra electrons spread widely from each of the search's usual starting structures that settled in PBEsol, whose conduction band lies too low. So four distorted starting structures were relaxed again at a k-point where that band lies 0.13 eV higher. The lowest structure that kept those electrons localised was relaxed in r²SCAN at the usual k-point, and kept them there too.", "These further numbers aren't settled. A state at a charge of 0 isn't counted, since a carrier might trap itself more deeply. If it is counted, then by r²SCAN's own states, at +1, 0 and −1, (+1/0) lies 1.03 eV below the conduction-band bottom, and (0/−1) lies 0.37 eV below the conduction-band bottom. At a charge of 0 the search for a trapped electron found one that is bound by 1.10 eV, but only 23% of it lies on its leading atom. The distortion that traps the electron costs 1.00 eV, so that its light would peak at 3.75 eV.", "Whether a charge more negative than 0 is stable isn't known, since that turns on an energy that this method can't give.", "These numbers aren't settled, and are only for information. The charges that came out stable are +1 and −1. With the Fermi level at the valence-band top, the formation energy came out at 3.08 eV or less at a charge of 0 and 7.66 eV at −1. A bound isn't a run's energy, but that of the next charge with a weakly bound carrier added. Counted from the valence-band top, the runs put the level (+1/−1) at 5.15 eV.", "Cl₂, F₂ and O₂ are taken as no richer than at 1000 K and 1 bar, and all else is at 0 K. With the Fermi level less than 2.65 eV above the valence-band top its energy is below zero, so it would form until it had pushed the Fermi level back.", "Only the nearest neighbours are listed, so longer bonds may be left out. HSE06 often makes so wide a gap too narrow, by a few tenths of an eV or, in the widest, by over 2 eV, so levels may lie further from one edge or both than is given, and one just inside the true gap may be missed. The edges' error also passes into the formation energies of charged states, and of those with a shallow or localised carrier."]}, "run_times": {"this_property": ["Our DFT code, r²SCAN single point (6 atoms, 108 k-points): 5 s on 4 vCPUs (AMD EPYC).", "Our DFT code, HSE06 single point with band energies (6 atoms, 64 k-points, bands at 1 k-point): 16 s on 16 vCPUs (AMD EPYC).", "Our DFT code, r²SCAN single point with band energies (6 atoms, 196 k-points, bands at 4 k-points): 5 s on 4 vCPUs (AMD EPYC).", "Our DFT code, r²SCAN DFPT Γ-point phonons, permittivity and Born charges with their ground state (6 atoms, 108 k-points, further k-points of its own for the field's response): 23 s on 4 vCPUs (AMD EPYC).", "pydefect, finite-size charge corrections, 18 runs: 2 to 3 s each on 4 vCPUs (AMD EPYC), summing to 39 s.", "Our DFT code, r²SCAN single point, 4 runs (66 atoms, 1 k-point): from 10 s to 1.7 min (spin-polarised) on 4 vCPUs (Intel Xeon), summing to 2.5 min.", "Its runs, timed or not, include those on the perfect crystal, and any on an element, but not those behind its hull of competing phases."]}}